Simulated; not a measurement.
{"formula": "Cu2C2N3H2Br2", "space_group": "C2/c", "property": "Bader charges", "method": {"name": "r²SCAN, with Bader's analysis of the density", "program": "our DFT code", "known_error": "In our tests on over 100 crystals, our DFT code's and VASP's mean charges of an element differed by 0.01 e in the median, and by about 0.3 e at most, in perchlorates, where our DFT code's match a calculation with all the electrons."}, "notes": ["Sites are numbered by element in the order of the structure's list, and are given only where an element's atoms differ by 0.05 e or more.", "A Bader charge is not an oxidation state: in a salt it's usually smaller, and in an alloy it also counts how the atoms share the space.", "Our own script averages the atoms' charges, and gives any maximum of the density on a bond between two like atoms of a non-metal or metalloid to those atoms.", "The remaining notes are on the crystal's structure and ground state.", "r²SCAN binds monovalent Cu in halides too weakly against divalent Cu and the metal, by 0.3 to 0.5 eV for each Cu atom in our tests against measurement. So it makes the real CuCl, CuBr and CuI unstable, and halides with less Cu too stable.", "r²SCAN can choose the wrong magnetic order, or give one to a crystal that really has none."], "caution": "The crystal's structure or ground state is in some doubt; see the notes after the results.", "values": {"mean_charges_e": {"Cu": 0.8, "C": 1.09, "N": -0.99, "H": 0.14, "Br": -0.54}, "charges_of_unlike_sites_e": {"Cu1": 0.95, "Cu2": 0.66, "N1": -1.31, "N2": -0.83}, "mean_basin_volumes_Å3": {"Cu": 13.8, "C": 8.6, "N": 12.4, "H": 6.1, "Br": 32.8}}, "structure": {"cell": {"a": 9.761, "b": 12.402, "c": 7.018, "beta": 131.25}, "sites": [["Cu", "4a", 0, 0, 0], ["Cu", "4e", 0, 0.4552, 0.25], ["C", "8f", 0.0062, 0.2321, 0.4062], ["N", "4e", 0, 0.2994, 0.25], ["N", "8f", 0.0038, 0.1299, 0.3506], ["H", "8f", 0.012, 0.2578, 0.5578], ["Br", "8f", 0.2391, 0.4246, 0.0484]], "relaxed_in": "r²SCAN", "starting_structure": "a measured one from the Crystallography Open Database"}, "ground_state": {"method": "r²SCAN", "program": "our DFT code", "energy_above_hull_meV_per_atom": 151, "magnetic_order": "antiferromagnetic"}, "notes_on_the_results": {"notes": ["The remaining notes are on the crystal's structure and ground state.", "Without a U, the gap in r²SCAN of a compound with moments on an open d shell can be several times too narrow."]}, "run_times": {"this_property": ["Our DFT code, r²SCAN single point with Bader charges (44 atoms, 64 k-points, spin-polarised): 81 s on 16 vCPUs (AMD EPYC)."]}}